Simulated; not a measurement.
{"formula": "TeSe2", "space_group": "R-3m", "property": "lattice thermal conductivity", "of": {"temperature_K": 300}, "method": {"name": "harmonic phonons by finite displacements in r²SCAN+rVV10", "program": "Our DFT code for the forces and phonopy 4.13 for the interpolation, with our own scripts for the force constants and sums", "known_error": "In our tests of r²SCAN, 11 of 136 crystals with a measured structure had an imaginary mode, and in 7 crystals whose lowest mode was at 20i to 73i cm⁻¹, VASP's lay within 9 cm⁻¹ of it."}, "notes": ["Wavevectors q are in the reciprocal axes of the conventional cell.", "The values leave out spin–orbit coupling.", "The remaining notes are on the crystal's structure and ground state.", "The ground state's two gaps alone don't show whether spin–orbit coupling has inverted the bands.", "With spin–orbit coupling a gap in r²SCAN+rVV10 is usually too narrow, unless the bands are inverted, so it needn't be nearer the real one than the gap without."], "caution": "The crystal's structure or ground state is in some doubt; see the notes after the results.", "structure": {"cell": {"a": 3.937, "c": 18.792}, "sites": [["Te", "3a", 0, 0, 0], ["Se", "6c", 0, 0, 0.2448]], "relaxed_in": "r²SCAN+rVV10", "starting_structure": "a calculated one from the Alexandria database"}, "values": {"conductivity_W_per_m_K": null}, "ground_state": {"method": "r²SCAN+rVV10", "program": "our DFT code", "energy_above_hull_meV_per_atom": 19, "magnetic_order": "none"}, "notes_on_the_results": {"notes": ["No conductivity was calculated, since the Boltzmann equation needs every phonon to be real.", "There are imaginary modes at 1 of the 9 wavevectors that were calculated. The lowest calculated mode is 33i cm⁻¹ at q = (1/3, 1/3, 0). It has 66% of its kinetic energy on Se and 34% on Te. Se moves furthest. So the crystal would distort at 0 K, unless zero-point motion prevents it. Heat can make such a structure stable, which harmonic phonons can't show.", "The remaining notes are on the crystal's structure and ground state.", "The crystal lies 19 meV per atom above another structure of this formula, one from the Materials Project in space group C2, whose strongest bonds, judged by their lengths, form chains.", "In r²SCAN+rVV10, a gap as narrow as this crystal's is often half the real one, or less."]}, "run_times": {"this_property": ["Our DFT code, r²SCAN+rVV10 single point, 6 runs (3 atoms): from 13 s to 33 s (both of those: 864 k-points) on 4 vCPUs (AMD EPYC), summing to 2.7 min.", "Our DFT code, r²SCAN+rVV10 single point, 29 runs: from 14 s (6 atoms, 432 k-points) to 43 s (12 atoms, 216 k-points) on 16 vCPUs (AMD EPYC), summing to 13 min.", "phonopy, phonon spectrum and thermal properties from given force constants (3 atoms): 1 s on 4 vCPUs (AMD EPYC).", "phonopy, phonon density of states from given force constants (3 atoms): 1 s on 4 vCPUs (AMD EPYC).", "Together these used 3.7 vCPU-hours."]}}